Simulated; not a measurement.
{"formula": "WAl4", "space_group": "Cm", "property": "plasma frequency and Fermi velocity", "method": {"name": "r²SCAN", "program": "The DFT code and BoltzTraP2 26.3.1", "known_error": "In our tests on 28 metals, its plasma frequencies missed the measured ones by 13% in the median and were mostly too high, most of all in the magnets Fe and FeSn, at 1.7 and 2.6 times the measured."}, "notes": ["BoltzTraP2 interpolated the bands from 318 irreducible k-points. The sums over the Fermi surface are at 300 K, without spin–orbit coupling. The plasma frequency is Drude's, unscreened. All electrons are taken to have one mean free path λ, which isn't calculated. Correlations that make electrons heavier are left out."], "structure": {"cell": {"a": 5.242, "b": 17.69, "c": 5.201, "beta": 99.76}, "sites": [["W", "2a", 0, 0, 0], ["W", "4b", 0.1609, 0.3634, 0.6635], ["Al", "2a", 0.4861, 0, 0.8404], ["Al", "2a", 0.8431, 0, 0.4791], ["Al", "4b", 0.1749, 0.1181, 0.7761], ["Al", "4b", 0.2984, 0.234, 0.4131], ["Al", "4b", 0.3167, 0.3753, 0.1874], ["Al", "4b", 0.336, 0.0769, 0.3028], ["Al", "4b", 0.4674, 0.2497, 0.9214]], "relaxed_in": "r²SCAN", "starting_structure": "a calculated one from the Materials Project"}, "values": {"plasma_frequency_eV": 2.24, "rms_fermi_velocity_1e5_m_per_s": 3.03, "resistivity_times_mean_free_path_1e-16_ohm_m2": 34.5, "lowest_plasma_frequency_eV": 1.32, "highest_plasma_frequency_eV": 3.02, "resistivity_times_mean_free_path_along_best_axis_1e-16_ohm_m2": 20.3, "resistivity_times_mean_free_path_along_worst_axis_1e-16_ohm_m2": 74.0}, "ground_state": {"method": "r²SCAN", "program": "dft", "energy_above_hull_meV_per_atom": 34, "magnetic_order": "none"}, "notes_on_the_results": {"notes": ["The plasma frequency is 3.02 eV at 38° from c, 2.06 at 38° from the normal to the bc plane and 1.32 along b, with a root mean square of 2.24.", "The resistivity times λ is 20.3 × 10⁻¹⁶ Ω m² at 29° from c, 41.4 at 29° from the normal to the bc plane and 74.0 along b, with a harmonic mean of 34.5."]}, "run_times": {"this_property": ["r²SCAN single point with band energies, 3 runs (15 atoms, 224 k-points): from 10 s (bands at 106 k-points) to 44 s (bands at 318 k-points) on 16 vCPUs (AMD EPYC), summing to 75 s.", "BoltzTraP2, band interpolation and Boltzmann transport, 2 runs (15 atoms, 5 bands): 2 s (106 irreducible k-points) and 3 s (318 irreducible k-points) on 4 vCPUs (AMD EPYC).", "Together these used 20 vCPU-minutes."]}}